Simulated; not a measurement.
{"formula": "Na2Cr2O7", "space_group": "P-1", "property": "lattice thermal conductivity", "of": {"temperature_K": 300}, "method": {"name": "the phonons' Boltzmann equation with three-phonon, four-phonon and isotope scattering, and wave-like tunnelling between branches, on forces from r²SCAN", "program": "The DFT code, phono3py 4.13 and FourPhonon 1.3, with our own scripts for the force constants", "known_error": "In our tests near 300 K, some in PBEsol, crystals that were too anharmonic for this method or had imaginary modes came out at 0.3 to 4 times the measured value."}, "notes": ["The crystal is taken as perfectly ordered, and any mixing of its elements on one kind of site, as in a solid solution, would usually lower the conductivity, and greatly if their masses differ widely.", "An element's sites are numbered in the order in which the structure lists them.", "Wavevectors q are in the reciprocal axes of the conventional cell.", "The remaining notes are on the crystal's structure and ground state.", "In a chromate or an alkali metal's vanadate, the gap in r²SCAN can be too wide, as four were by 15 to 23% in our tests."], "caution": "Some of these results are doubtful; see the notes after them.", "structure": {"cell": {"a": 6.95, "b": 6.969, "c": 7.322, "alpha": 62.74, "beta": 85.12, "gamma": 82.86}, "sites": [["Na", "2i", 0.128, 0.2312, 0.3317], ["Na", "2i", 0.3404, 0.3855, 0.7456], ["Cr", "2i", 0.156, 0.7489, 0.2434], ["Cr", "2i", 0.3666, 0.8709, 0.8033], ["O", "2i", 0.0021, 0.3905, 0.7779], ["O", "2i", 0.0618, 0.8926, 0.3542], ["O", "2i", 0.2457, 0.7144, 0.7612], ["O", "2i", 0.3325, 0.5828, 0.3727], ["O", "2i", 0.2468, 0.9244, 0.0008], ["O", "2i", 0.3714, 0.1049, 0.6076], ["O", "2i", 0.4176, 0.2416, 0.1229]], "relaxed_in": "r²SCAN", "starting_structure": "a calculated one from the Materials Project"}, "values": {"conductivity_W_per_m_K": null}, "ground_state": {"method": "r²SCAN", "program": "dft", "energy_above_hull_meV_per_atom": 0, "magnetic_order": "none"}, "notes_on_the_results": {"notes": ["The conductivity isn't settled, since the calculation gives its phonons a mean width of 18.3% of their frequencies, counting none as over 100%, which is too wide for the method, whose limit is 8%. That width may be the method's error, since the crystal has stiff bonds, with phonons up to 1051 cm⁻¹, and where such bonds swing, as in a molecular ion, this method can overstate four-phonon scattering. Without four-phonon scattering, whose calculated rates are unsure once they are so high, the mean width would be 7.8%. The fitted force constants give no imaginary phonon.", "The solution itself came to 0.64 W/(m K), as a mean over directions. That and the figures below may be far off, and count as no values. In our tests, crystals that were too anharmonic mostly came out at 0.4 to 0.9 times their measured conductivities, but CuI at 4 times. The force constants were fitted to the forces in 142 randomly displaced supercells, with Born charges found by perturbation theory with r²SCAN.", "By direction, the solution came to 0.67 W/(m K) along a, 0.62 along b and 0.62 along c, and its principal values are 0.58, 0.63 and 0.72. The lowest lies 33° from c.", "The heat capacity is 2.17 MJ/(m³ K). In displacements as large as classical thermal motion's, the cubic forces are 15% of the harmonic ones. The strongest bonds set that figure, which says little of a loosely held atom. Over all the modes, most of which carry little heat, the phonons' widths are on average 18.3% of their frequencies, and would be 7.8% without four-phonon scattering. Four-phonon collisions make 49% of the scattering of those that carry the heat.", "Half of the heat is carried by phonons below 49 cm⁻¹, and nine tenths below 387, in a spectrum that reaches 1051 and whose widest gap runs from 581 to 806. Half is carried by free paths of over 0.83 nm, in modes that hold 1.8% of the heat capacity. Half is carried by phonons that are faster than 1.8 km/s, and half by those that live longer than 0.48 ps. These medians follow whichever modes still carry the heat, so more scattering can raise them.", "By frequency, in steps of 100 cm⁻¹ from zero, the shares of the heat are 71, 12, 4, 3, 1, 1, 0, 0 and 6%, with 2% above 900. By branch, counted from the lowest at each wavevector, the first 6 carry 18, 22, 13, 5, 3 and 2%, and the other 60 together 36%.", "These are the 8 modes with the largest shares of the heat on this mesh of 343 wavevectors, each with its number of equivalent wavevectors, its frequency, speed and lifetime, and their joint share: branch 2 at q = (0, 1/7, 0), ×2, 18 cm⁻¹, 2.3 km/s, 6.3 ps, 3.0%; branch 3 at q = (0, 0, 1/7), ×2, 27 cm⁻¹, 3.7 km/s, 1.9 ps, 2.2%; branch 1 at q = (1/7, 0, 0), ×2, 12 cm⁻¹, 1.8 km/s, 7.0 ps, 2.0%; branch 2 at q = (0, 1/7, 1/7), ×2, 22 cm⁻¹, 2.8 km/s, 2.8 ps, 1.9%; branch 2 at q = (1/7, 0, 0), ×2, 15 cm⁻¹, 2.6 km/s, 3.2 ps, 1.9%; branch 2 at q = (0, 0, 1/7), ×2, 20 cm⁻¹, 2.6 km/s, 2.7 ps, 1.6%; branch 3 at q = (1/7, 0, 0), ×2, 30 cm⁻¹, 4.2 km/s, 0.75 ps, 1.1%; branch 2 at q = (1/7, −1/7, 0), ×2, 28 cm⁻¹, 3.1 km/s, 1.4 ps, 1.0%. The modes nearest Γ also stand for the longer waves that the mesh misses, so their shares, and those of the lowest frequencies, depend on the mesh. The four-phonon rates are sampled at random, so the lifetime and share of a mode that is scattered mostly that way can be far off.", "It would be 33% higher without four-phonon scattering, the same with one isotope of each element, and the same by relaxation times, which treat every collision as resisting the flow. Tunnelling between modes gives 75% of it, or 0.48 W/(m K), which is left out of the shares of the heat above. Our own correction for the longest sound waves, which phono3py's mesh samples poorly, gives 3% of the conductivity. In grains of 100 nm, whose walls scatter every phonon, it is 0.64 W/(m K), or 100% as much. That includes 0.48 W/(m K) of tunnelling, which was calculated again with the walls' scattering added to the modes' widths. Of the heat in those grains, tunnelling aside, half is carried below 51 cm⁻¹ and nine tenths below 390, and the lowest three branches carry 52%. With tunnelling, the conductivity within such a grain is 0.67 W/(m K) along a, 0.62 along b and 0.62 along c. Tunnelling isn't calculated again for the mean values without four-phonon scattering and with one isotope of each element, but is held at 0.48 W/(m K).", "By the fitted force constants, the lowest optical mode at Γ is 53 cm⁻¹, with 59% of its kinetic energy on O (22% on O1 and 14% on O4), 27% on Na (14% on Na1 and 12% on Na2) and 14% on Cr; and the lowest mode of the waves that double the cell, at q = (0, 0, 1/2), is 15 cm⁻¹, with 51% of its kinetic energy on O (15% on O6 and 14% on O4), 26% on Cr (17% on Cr1) and 23% on Na (13% on Na2). Under 40 cm⁻¹ the fit can be off by tens of cm⁻¹, and can hide a weak instability. A mode can be low because its atoms are heavy, so these shares needn't show which atom is held most loosely.", "At 300 K its phonons are strongly damped. Heat then also shifts their frequencies, which is left out, and can change the value by a third or more. The widths and the four-phonon share may be too high, and the conductivity too low, since the crystal has stiff bonds, with phonons up to 1051 cm⁻¹, and where such bonds swing, as in a molecular ion, this method can overstate four-phonon scattering.", "In its harmonic spectrum, by frozen waves, a mode at Γ or on the zone's boundary is too soft, beside the calculation's noise, to be sure of its frequency or that it's real.", "The remaining notes are on the crystal's structure and ground state.", "The crystal's relaxation moved far from the starting structure."]}, "run_times": {"this_property": ["Drawing of randomly displaced supercells: 4 s on 4 vCPUs (Intel Xeon).", "r²SCAN single point, 110 runs: from 5 s (88 atoms, 4 k-points) to 53 s (110 atoms, 4 k-points) on 16 vCPUs, summing to 22 min.", "r²SCAN single point, 36 runs: from 9 s (66 atoms, 2 k-points) to 14 s (66 atoms, 4 k-points) on 4 vCPUs (AMD EPYC), summing to 7.5 min.", "r²SCAN DFPT permittivity and Born charges with their ground state (22 atoms, 60 k-points, further k-points of its own for the field's response): 15 s on 16 vCPUs (AMD EPYC).", "phono3py and FourPhonon, phonon Boltzmann transport with three-phonon scattering and randomly sampled four-phonon processes, after a fit of force constants to given forces (22 atoms, 343 three-phonon q-points): 19 min on 16 vCPUs (Intel Xeon).", "Together these used 11 vCPU-hours."]}}